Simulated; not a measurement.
{"material": "amorphous Si₁₈Sb₁₆Te₅₂.₁Se₁₃.₉", "family": "chalcogenide glasses", "design": {"Ge": 0, "As": 0, "Sb": 16, "Si": 18, "Ga": 0, "chalcogens": {"Te": 79, "Se": 21}}, "nominal_atomic_percent": {"Si": 18, "Sb": 16, "Te": 52.14, "Se": 13.86}, "method": "A learned potential (a NEP fitted to r²SCAN-D3) cooled 16 melts of about 400 atoms from 1400 K at 0.5 K/ps in LAMMPS. The melts were cooled under 0.1 GPa, which was then released. The densities and neighbours are the potential's, at 300 K, over the 16 that stayed amorphous. The mean coordination counts an atom's neighbours, which lie within 1.18 times the sum of the covalent radii. The neighbours are counted in the same way. The rest are means over small cells, which the potential quenched faster. r²SCAN-D3 in the DFT code relaxed the atoms without spin, in a cell whose volume the potential had set, and HSE06 was run on the result. A gap lies between a cell's highest filled and lowest empty levels at Γ. The gap without tail states leaves about four orbitals per hundred atoms out of each band. The formation energy is from the elements' crystals, with no correction. The quench is many orders of magnitude faster than any real melt's, and the glass has no hydrogen or pores, so a deposited film may be denser or lighter. This composition may crystallise or unmix when it is really melted. In tests r²SCAN-D3 lowered the potential's resting cells by 20 to 75 meV/atom, so the potential's structures are approximate. No glass with Sb and without Ge was compared with measurements. In such selenides this potential has given Sb four Se at 2.72 Å, where measured Ge–Ga–Sb–Se glasses have three at 2.58 Å, so this network may be its artefact.", "check_against_measurements": {"summary": "This method's density was compared with 44 bulk chalcogenide glasses. It was 5% low on average and 12% low at worst, and a change between any two was off by 4.4% (root mean square). Between like glasses of one series it did no better than keeping the volume of an atom constant. The error follows the composition, for a reason that is unchecked. Ge–As–Se glasses with at most 25% Ge and at least 60% Se were 6 to 10% too light and GeS₂ 12%, while selenides with 33 to 40% Ge were within 2%, glasses with Ga within about 3%, and tellurides 0 to 5% too light. The number density is the same quantity over the known mean mass, so it has the same errors. No deposited film was compared, and nor was any gap, formation energy or coordination number.", "properties": {"density": {"bar": "met", "least_change_taken_as_resolved": "13%"}, "number density": {"bar": "met", "least_change_taken_as_resolved": "13%"}}}, "density_g_per_cm3": {"mean": 4.75, "standard_error": 0.01}, "atoms_per_nm3": {"mean": 28.041, "standard_error": 0.057}, "mean_coordination": {"mean": 2.669, "standard_error": 0.008}, "formation_energy_ev_per_atom": {"mean": -0.061, "standard_error": 0.003}, "r2scan_gap_ev": {"mean": 0.676, "standard_error": 0.136}, "r2scan_gap_without_tail_states_ev": {"mean": 1.332, "standard_error": 0.032}, "hse06_gap_ev": {"mean": 0.952, "standard_error": 0.169}, "hse06_gap_without_tail_states_ev": {"mean": 1.699, "standard_error": 0.038}, "each_glass_density_g_per_cm3": [4.756, 4.801, 4.745, 4.785, 4.763, 4.681, 4.699, 4.737, 4.756, 4.822, 4.707, 4.739, 4.734, 4.787, 4.777, 4.712], "neighbours": {"Sb": {"Sb": {"number": 0.035, "distance_angstrom": 2.985}, "Si": {"number": 0.035, "distance_angstrom": 2.665}, "Se": {"number": 0.295, "distance_angstrom": 2.681}, "Te": {"number": 3.072, "distance_angstrom": 2.925}}, "Si": {"Sb": {"number": 0.031, "distance_angstrom": 2.665}, "Si": {"number": 0.234, "distance_angstrom": 2.357}, "Se": {"number": 1.275, "distance_angstrom": 2.3}, "Te": {"number": 2.459, "distance_angstrom": 2.537}}, "Se": {"Sb": {"number": 0.34, "distance_angstrom": 2.681}, "Si": {"number": 1.656, "distance_angstrom": 2.3}, "Te": {"number": 0.011, "distance_angstrom": 2.705}}, "Te": {"Sb": {"number": 0.943, "distance_angstrom": 2.925}, "Si": {"number": 0.849, "distance_angstrom": 2.537}, "Se": {"number": 0.003, "distance_angstrom": 2.705}, "Te": {"number": 0.354, "distance_angstrom": 2.865}}}, "small_cells": {"asked": 6, "relaxed": 6, "with_hse06": 6, "whose_relaxation_ended_early": 0, "with_crystalline_order": 0}, "run_times": ["a learned potential's quench at 0.5 K/ps in LAMMPS, 4 melts to a run, 4 runs (399 to 401 atoms): 5,086 to 7,477 s each on 4 vCPUs (AMD EPYC).", "a learned potential's quench of 6 small cells in LAMMPS (78 atoms): 278 s on 4 vCPUs (AMD EPYC).", "r²SCAN-D3 relaxation, 6 runs (77 to 83 atoms): 181 to 471 s each on 16 vCPUs (AMD EPYC, Intel Xeon).", "r²SCAN-D3 single point, 6 runs (77 to 83 atoms): 10 to 14 s each on 16 vCPUs (AMD EPYC, Intel Xeon).", "HSE06 single point, 6 runs (77 to 83 atoms): 31 to 53 s each on 16 vCPUs (AMD EPYC, Intel Xeon)."]}